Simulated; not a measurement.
{"formula": "ZnGaCl4", "space_group": "P-1", "property": "spin–orbit splittings at the band edges", "method": {"name": "r²SCAN with spin–orbit coupling", "program": "dft", "known_error": "In our tests on 11 semiconductors with no atom heavier than tellurium, r²SCAN's split-off energies were typically 5% under the measured ones (in Carrier and Wei, arXiv:cond-mat/0403409), while its gaps are usually too narrow, and its spin splittings have had only one test against measurement (Sakano et al., arXiv:1205.3005)."}, "notes": ["The bands, and so the gap, were made self-consistent with spin–orbit coupling, with no atom moved.", "The crystal has an inversion, which with time reversal keeps every level twofold, so no band's spins are split.", "Coordinates of k are in the reciprocal axes of the conventional cell.", "The remaining notes are on the crystal's structure and ground state.", "The gap of a halide in r²SCAN+rVV10 is typically 25 to 35% too narrow, by our tests."], "values": {"r²SCAN_gap_without_the_coupling_eV": 3.68, "r²SCAN_gap_with_the_coupling_eV": 3.68, "valence_top_at": "near k = (0.42, 0, −0.58)", "conduction_bottom_at": "zone-boundary point k = (0, 0, 0.5)", "valence_spin_splitting_meV": 0, "valence_spin_splitting_coefficient_α_eV_Å": 0, "conduction_spin_splitting_meV": 0, "conduction_spin_splitting_coefficient_α_eV_Å": 0}, "structure": {"cell": {"a": 6.47, "b": 6.497, "c": 8.778, "alpha": 98.1, "beta": 96.71, "gamma": 120.11}, "sites": [["Zn", "2i", 0.0468, 0.0464, 0.1373], ["Ga", "2i", 0.2606, 0.5904, 0.7811], ["Cl", "2i", 0.0535, 0.3842, 0.3167], ["Cl", "2i", 0.1637, 0.2134, 0.6839], ["Cl", "2i", 0.3471, 0.6829, 0.0328], ["Cl", "2i", 0.4343, 0.1721, 0.3224]], "relaxed_in": "r²SCAN+rVV10", "starting_structure": "a guess, made by putting other elements into another crystal's structure, and relaxing or resizing it with learned potentials"}, "ground_state": {"method": "r²SCAN+rVV10", "program": "dft", "energy_above_hull_meV_per_atom": 80, "magnetic_order": "none"}, "notes_on_the_results": {"notes": ["Without the coupling, neither edge is a threefold level that lies clear of the other bands, so no split-off energy is given."]}, "run_times": {"this_property": ["r²SCAN single point (12 atoms, 32 k-points): 15 s on 4 vCPUs (Intel Xeon).", "r²SCAN single point (12 atoms, 144 k-points): 11 s on 16 vCPUs (Intel Xeon).", "r²SCAN single point with band energies, 2 runs (12 atoms, 32 k-points): 5 s (bands at 45 k-points) and 6 s (bands at 145 k-points) on 16 vCPUs.", "r²SCAN single point with band energies (12 atoms, 32 k-points, bands at 15 k-points): 12 s on 4 vCPUs (Intel Xeon).", "r²SCAN+SOC single point with band energies (12 atoms, 32 k-points, with a search for the band edges over many further k-points): 18 s on 16 vCPUs (Intel Xeon).", "Together these used 12 vCPU-minutes."]}}